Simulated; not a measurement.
{"formula": "Ti2RhPt9", "space_group": "P4/mmm", "property": "magnetic moments under pressure", "method": {"name": "r²SCAN, from cells of slightly less and more volume with the shape and atoms relaxed, at 0 K", "program": "dft", "known_error": "In our tests of r²SCAN on three strongly magnetic metals, the net moment's fall with pressure was within 12% of the measured one in two of them, but three times too small in YFe₂, and in 29 crystals whose d ln m/d ln V was 1 or more, another meta-GGA found no magnetic order in half, and typically differed by a factor of two in the rest."}, "notes": ["The values leave out spin–orbit coupling.", "The remaining notes are on the crystal's structure and ground state.", "The magnetic orders were compared without spin–orbit coupling, which is strong on Rh, and can change which is lowest."], "caution": "The crystal's structure or ground state is in some doubt; see the notes after the results.", "structure": {"cell": {"a": 3.916, "c": 11.755}, "sites": [["Ti", "2g", 0, 0, 0.3282], ["Rh", "1a", 0, 0, 0], ["Pt", "1c", 0.5, 0.5, 0], ["Pt", "2e", 0, 0.5, 0.5], ["Pt", "2h", 0.5, 0.5, 0.3352], ["Pt", "4i", 0, 0.5, 0.1712]], "relaxed_in": "r²SCAN", "starting_structure": "a calculated one from the Alexandria database"}, "values": {"log_moment_slope_with_log_volume": 7.19, "hydrostatic_bulk_modulus_GPa": 254}, "ground_state": {"method": "r²SCAN", "program": "dft", "energy_above_hull_meV_per_atom": 31, "magnetic_order": "antiferromagnetic"}, "notes_on_the_results": {"notes": ["With 2% less and more volume (steps of 0.02 in ln V), and the shape and atoms relaxed, in the same magnetic order, the pressure changes by +5.35 and −4.82 GPa, which is a bulk modulus of 254 GPa. Each 1% of volume changes a by 0.33% and c by 0.34%.", "The integral of the spin density's size, which is 0.09 μB per atom, changes by −15.44% when squeezed and by +13.32% when stretched, so d ln m/d ln V is 7.19.", "The remaining notes are on the crystal's structure and ground state.", "Only some starts reach its moments, and DFT often gives such a metal moments that the real one lacks, so this one's may not be real.", "Spin–orbit coupling takes the ground state's largest spin moment from 0.76 to 0.49 μB."]}, "run_times": {"this_property": ["r²SCAN relaxation in a fixed cell, 6 runs (24 atoms, 270 k-points, spin-polarised): from 1.7 min (2 steps) to 2.9 min (3 steps) on 16 vCPUs (Intel Xeon), summing to 14 min."]}}